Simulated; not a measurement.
{"formula": "LaPtAl3", "space_group": "Pnma", "property": "optical response and colour of a metal", "method": {"name": "r²SCAN", "program": "dft", "known_error": "In our tests on 21 metals, its reflectance near 633 nm missed the measured one by 4 percentage points in the median, but by 19 to 28 in copper, TiN and AuAl₂, and in an earlier test by 38 in VN."}, "notes": ["The spectrum is that of independent particles, without local fields or spin–orbit coupling. The free electrons' damping isn't calculated, but taken as 0.1 eV. The transitions between bands are smeared by 0.1 eV, and their lifetimes, which would smooth peaks and dips, are left out.", "A reflectance is a flat surface's at normal incidence, and the colour is that of its mirror reflection in daylight. They and ε are means over polarisations. The film is free-standing and has that mean ε, and the sunlight is AM1.5G. The sphere is far smaller than the wavelength, and a value for a range is a mean over photon energy.", "r²SCAN misplaces the f levels of La, so the transitions from or to them are unreliable.", "The lowest plasmon is taken as the first energy at which ε₁ rises through zero with an ε₂ under 2, or under 5 if that zero is sharp. The strongest peak of energy loss can lie far higher. Over 8 eV ε₁ often grazes zero, so the plasmon can be many eV wide, and another zero could have counted. Its energy hasn't been tested against measurement."], "structure": {"cell": {"a": 8.455, "b": 4.295, "c": 11.122}, "sites": [["La", "4c", 0.1846, 0.25, 0.0161], ["Pt", "4c", 0.097, 0.25, 0.3542], ["Al", "4c", 0.056, 0.25, 0.5835], ["Al", "4c", 0.3595, 0.25, 0.7234], ["Al", "4c", 0.3789, 0.25, 0.2895]], "relaxed_in": "r²SCAN", "starting_structure": "a calculated one from the Alexandria database"}, "values": {"unscreened_plasma_energy_of_free_electrons_eV": 3.31, "least_unscreened_plasma_energy_over_polarisations_eV": 2.29, "polarisation_of_plasmon_and_onset": "along b", "lowest_plasmon_eV": 14.49, "interband_onset_eV": null, "reflectance_percent": {"450 nm": 53, "550 nm": 51, "633 nm": 51, "650 nm": 52}, "permittivity_at_633_nm": {"ε1": 2.9, "ε2": 21}, "interband_ε2": {"0.5 eV": 51, "0.75 eV": 39, "1 eV": 26, "1.25 eV": 20, "1.5 eV": 20, "2 eV": 20, "3 eV": 13, "5 eV": 9.4}, "colour_CIELAB": {"L*": 77, "a*": 1, "b*": -1, "C*": 2}, "sunlight_absorbed_by_an_opaque_piece_percent": 45, "daylight_through_a_10_nm_film_percent": 23, "width_of_hyperbolic_range_eV": 0.0, "absorption_of_a_small_sphere_in_water_um2_per_um3": {"400 to 700 nm": 14, "700 to 1350 nm": 6.0}, "mean_interband_ε2_from_800_to_2500_nm": 30}, "ground_state": {"method": "r²SCAN", "program": "dft", "energy_above_hull_meV_per_atom": 48, "magnetic_order": "none"}, "notes_on_the_results": {"notes": ["The free electrons' plasma energy is 3.31 eV (2.3 along a, 4.7 along b and 2.3 along c). The plasmon is given for light polarised along b, where the crystal conducts best. That polarisation's ε₁ first rises through zero at 1.40 eV, but with an ε₂ of 15 that is too damped to count as a plasmon. The lowest zero that is sharp, or has little loss, is the plasmon at 14.49 eV.", "For light polarised along b, the ε₂ of the transitions between bands is already over 1 at 0.3 eV, the lowest energy that is looked at, so no onset is given. A clear window, in which it stays under 1 just above the plasmon, is looked for only where the plasmon lies under 5 eV.", "At 633 nm, by axis, ε is 1.4 + 29i along a, 3.5 + 16i along b and 3.7 + 18i along c. Depending on the polarisation, it reflects 59% along a, 47% along b and 49% along c, a contrast of 12 points.", "The absorption of a small sphere of it in water has no strong, clear peak between 0.5 and 5 eV, but rises to 58 μm² per μm³ by 5 eV. The sphere's plasmon needs ε₁ near −3.5 and a small ε₂.", "From 0.32 eV to 1.39 eV, ε₁ is negative for one polarisation and positive for another, and that is the widest of several such stretches. But to count as hyperbolic it has to be larger in size than ε₂ in both, and no such range is 0.05 eV wide. Within that stretch it comes nearest at 0.60 eV, where ε is 25 + 46i along a, −44 + 42i along b and −9.4 + 73i along c.", "The remaining notes are on the crystal's structure and ground state.", "The crystal lies 48 meV per atom above another structure of this formula, one from Alexandria in space group I4mm."]}, "run_times": {"this_property": ["r²SCAN single point with independent-particle optics (20 atoms, 144 k-points, 72-point k-mesh for the optics, 264 bands, k·p interpolation between the k-points): 67 s on 16 vCPUs (AMD EPYC)."]}}